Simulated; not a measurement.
{"formula": "Nb2PdS6", "space_group": "C2/m", "property": "electric field gradients and quadrupole couplings", "method": {"name": "r²SCAN+rVV10", "program": "dft", "known_error": "In our tests on 74 crystals, 83 quadrupole couplings of various elements lay typically 10% from the measured ones, and within 25% four times in five, though small ones can be far off."}, "notes": ["The gradients are for atoms at rest. Vzz is the tensor's principal value of largest size. A coupling is the size of eQVzz/h, for the isotope's tabulated quadrupole moment Q (Stone, IAEA, INDC(NDS)-0833, 2021). A site's number counts its element's sites in the structure's order."], "caution": "Some of these results are doubtful; see the notes after them.", "structure": {"cell": {"a": 11.884, "b": 3.28, "c": 9.978, "beta": 115.81}, "sites": [["Pd", "2a", 0, 0, 0], ["Nb", "4i", 0.3158, 0, 0.7076], ["S", "4i", 0.0114, 0, 0.2402], ["S", "4i", 0.2174, 0, 0.1264], ["S", "4i", 0.34, 0, 0.4596]], "relaxed_in": "r²SCAN+rVV10", "starting_structure": "a calculated one from the Materials Project"}, "values": {"sites": {"Pd": {"Vzz_1e21_V_per_m2": null}, "Nb": {"Vzz_1e21_V_per_m2": -5.57, "asymmetry": 0.79, "Vzz_axis": "along b", "isotope": "93Nb", "quadrupole_coupling_size_MHz": 43.1, "highest_NQR_line_MHz": 6.8}, "S1": {"Vzz_1e21_V_per_m2": 7.13, "asymmetry": 0.72, "isotope": "33S", "quadrupole_coupling_size_MHz": 12.0, "highest_NQR_line_MHz": 6.48}, "S2": {"Vzz_1e21_V_per_m2": 5.8, "asymmetry": 0.01, "isotope": "33S", "quadrupole_coupling_size_MHz": 9.73, "highest_NQR_line_MHz": 4.87}, "S3": {"Vzz_1e21_V_per_m2": 1.08, "asymmetry": 0.76, "isotope": "33S", "quadrupole_coupling_size_MHz": 1.8, "highest_NQR_line_MHz": 0.985}}}, "ground_state": {"method": "r²SCAN+rVV10", "program": "dft", "energy_above_hull_meV_per_atom": 0, "magnetic_order": "none"}, "notes_on_the_results": {"notes": ["In 10²¹ V/m², Vzz comes out as +1.66 (asymmetry 0.41) at Pd. That isn't given as a value, since it's what is left of large parts that cancel, on which our codes have disagreed.", "By Löwdin's projections, Nb's d orbitals hold 3.86 electrons, and dxy + dx²−y² − (dxz + dyz)/2 − dz² is −0.11, with z along the axis of Vzz. These counts move charge from anions to cations, so they compare only between sites with like neighbours, and to about 0.03 electron. A positive imbalance makes Vzz more positive, but uneven p orbitals, which aren't counted, often outweigh it.", "At S1, S2 and S3, a coarser mesh of k-points may change the gradient by up to a quarter, or by 0.04 × 10²¹ V/m² where it is small."]}, "run_times": {"this_property": ["r²SCAN+rVV10 single point with electric field gradients, 2 runs (9 atoms): 10 s (1,200 k-points) and 21 s (2,541 k-points) on 16 vCPUs (AMD EPYC).", "r²SCAN+rVV10 single point (9 atoms, 525 k-points): 7 s on 16 vCPUs (AMD EPYC).", "Together these used 10 vCPU-minutes."]}}